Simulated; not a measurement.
{"subject": "Segregation of N to the coincidence interface of Ir(111) with Ta-terminated WC-type TaN(0001)", "series": ["Guests at the coincidence interface of Ir(111) with Ta-terminated WC-type TaN(0001), in which the guest changes", "N at the interfaces of Ir (fcc), in which the other material or the faces that meet changes"], "method": "Plane-wave PAW r²SCAN, at a cutoff of 570 eV, with no spin–orbit coupling, zero-point energy or entropy. The periodic cell has 187 sites and one guest for every 1.02 nm² of the interface, 10.9 Å from its images. Its size is fixed, and its second interface, whose atoms are held, is 13.4 Å away across the Ir. The learned potential PET-MAD proposed forms at the interface from 72 starts. r²SCAN relaxed 7 of those forms, mostly the likeliest to be lowest. The perfect crystal, in a cell of 108 sites, was searched likewise. The starts had the guest both on sites and in holes, and an atom that it replaces goes to the perfect crystal. A guest beside a vacancy wasn't tried, and a large one may lie lower there. Nor was it tried on the sites of the TaN or inside that, where it may lie lower. Relaxations ran to 0.015 eV/Å, looser than the program's default, on 4 k-points with a Gaussian smearing of 0.25 eV. Each energy is a single point on 25 k-points, at a smearing of 0.15 eV, with a search for lower electronic states, extrapolated to no smearing. In those the program solves a few k-points and interpolates to the rest, which isn't its default, and the search's trials take a coarser mesh. The other cells' meshes are about as dense. The other methods are such single points on r²SCAN's lowest structures, scaled to their own volume of Ir: PBEsol (480 eV, lengths × 0.9959) and RPBE (480 eV, lengths × 1.011). Neighbours are an element's atoms up to 1.25 times as far as its nearest. A segregation energy is a form's energy less that of the guest's lowest form in the perfect crystal, so a negative one means that the interface binds it. Whether the guest would dissolve or precipitate isn't tested.", "known_errors": "In our tests on 6 cases at interfaces, twice the area moved the lowest segregation energy by 0.04 eV on average (8% of the mean size, and at most 0.11 eV), and the change in the work of separation by 0.07 eV on average (8% of the mean size, and at most 0.18 eV). Harder searches on other potentials found a form over 0.05 eV lower, in the bulk or at the interface, in none of 20 random cases, and on the faces in 4 of 20. None of those tests had a compound wire or SiO2. ", "lab_check": "Too few measurements could be compared to pass or fail our segregation energies at interfaces. Against the only one, a loosely measured enthalpy at Al's interface with Al₂O₃, r²SCAN bound the guest too weakly, by 57% of the measured size.", "clean_interface": {"method": "r²SCAN", "surface_cells_of_wire_and_partner": [16, 13], "angle_between_their_shortest_lattice_vectors_deg": 13.9, "wire_strain_percent": 0, "partner_principal_strains_percent": [2.7, 2.7], "wire_thickness_A": 13.4, "partner_thickness_A": 10.9, "wire_atoms_in_a_full_layer": 16, "wire_atoms_added_at_the_interface": 0, "wires_outer_layers": [{"atoms": 16, "spacing_from_the_partners_first_layer_A": 2.27}], "pairs_across_the_interface": {"Ir-N": {"shortest_A": 3.61}, "Ir-Ta": {"shortest_A": 2.5, "within_3.73_A": {"pairs_per_nm2": 52.7, "mean_A": 3.01}}}, "work_of_separation_J_m2": 6.1, "work_of_parting_one_layer_within_the_wire_J_m2": 3.76, "found_by": "learned potentials' searches over translations and the number of the wire's atoms, with the lowest forms relaxed in r²SCAN. The orientation and termination were chosen, and the interface was kept sharp."}, "in_the_perfect_crystal": [{"form": "interstitial", "r²SCAN": {"nearest_site_of_the_clean_cell_A": 1.66, "guest_to_neighbours_A": {"Ir": [1.9, 1.9, 1.9, 1.9]}, "guest_Voronoi_volume_A3": 10.3, "largest_move_of_the_host_A": 0.24, "guest_Bader_charge_e": -0.93}}, {"form": "in place of Ir", "r²SCAN": {"site_without_the_guest": {"neighbours": "12 Ir at a mean 2.72 Å", "Voronoi_volume_A3": 14.2}, "guest_off_that_site_A": 1.07, "guest_to_neighbours_A": {"Ir": [1.96, 1.96, 1.96]}, "guest_Voronoi_volume_A3": 13.2, "largest_move_of_the_host_A": 0.06, "guest_Bader_charge_e": -0.76, "above_the_lowest_eV": 0.93}}], "at_the_interface": [{"form": "interstitial, 0.4 Å from the plane, towards the TaN", "such_places_per_nm2": 0.98, "r²SCAN": {"nearest_site_of_the_clean_cell_A": 1.95, "guest_to_neighbours_A": {"Ta": [2.05, 2.05, 2.05], "Ir": [2.37, 2.37, 2.38], "N": [2.81, 2.81, 2.82]}, "guest_Voronoi_volume_A3": 11.0, "largest_move_of_the_host_A": 0.12, "guest_Bader_charge_e": -1.4, "segregation_energy_eV": -3.09}}, {"form": "interstitial, 0.7 Å from the plane, towards the TaN", "such_places_per_nm2": 2.93, "r²SCAN": {"nearest_site_of_the_clean_cell_A": 1.76, "guest_to_neighbours_A": {"Ta": [1.95, 1.95, 1.99], "Ir": [2.01], "N": [2.63, 2.68, 2.68]}, "guest_Voronoi_volume_A3": 10.4, "largest_move_of_the_host_A": 0.23, "guest_Bader_charge_e": -1.44, "segregation_energy_eV": -2.81}}, {"form": "interstitial, 0.6 Å from the plane, towards the TaN", "such_places_per_nm2": 2.93, "r²SCAN": {"nearest_site_of_the_clean_cell_A": 1.74, "guest_to_neighbours_A": {"Ta": [1.93, 2.0, 2.01], "Ir": [2.03], "N": [2.61, 2.71, 2.77]}, "guest_Voronoi_volume_A3": 10.5, "largest_move_of_the_host_A": 0.25, "guest_Bader_charge_e": -1.43, "segregation_energy_eV": -2.79}}, {"form": "interstitial, 0.6 Å from the plane, towards the TaN", "such_places_per_nm2": 2.93, "r²SCAN": {"nearest_site_of_the_clean_cell_A": 1.71, "guest_to_neighbours_A": {"Ta": [1.97, 2.0, 2.01], "Ir": [2.06, 2.51], "N": [2.68, 2.72, 2.74]}, "guest_Voronoi_volume_A3": 10.3, "largest_move_of_the_host_A": 0.27, "guest_Bader_charge_e": -1.38, "segregation_energy_eV": -2.65}}, {"form": "interstitial, 0.2 Å from the plane, towards the TaN", "such_places_per_nm2": 2.93, "r²SCAN": {"nearest_site_of_the_clean_cell_A": 1.88, "guest_to_neighbours_A": {"Ta": [2.01, 2.04, 2.05], "Ir": [2.04, 2.08], "N": [2.52]}, "guest_Voronoi_volume_A3": 9.8, "largest_move_of_the_host_A": 0.17, "guest_Bader_charge_e": -1.37, "segregation_energy_eV": -2.45}}, {"form": "interstitial, 0.2 Å from the plane, towards the TaN", "such_places_per_nm2": 2.93, "r²SCAN": {"nearest_site_of_the_clean_cell_A": 1.88, "guest_to_neighbours_A": {"Ir": [2.01, 2.06], "Ta": [2.01, 2.04, 2.04], "N": [2.53]}, "guest_Voronoi_volume_A3": 9.3, "largest_move_of_the_host_A": 0.22, "guest_Bader_charge_e": -1.39, "segregation_energy_eV": -1.92}}], "lowest_form": {"segregation_energy_eV": {"r²SCAN": -3.09, "PBEsol": -3.08, "RPBE": -2.83}, "agreement": "The methods agree on the sign. In r²SCAN, PBEsol and RPBE the interface binds the guest. They span 0.26 eV, or 8% of the largest."}, "cohesion": {"method": "The cell is parted between its two materials by 13 Å of vacuum, with a dipole correction, and relaxed. The change in the work of separation is the guest's energy on the faces less that in its lowest form at the interface (Rice and Wang's measure), so a positive one strengthens it and a negative one embrittles it. This is ideal brittle parting, with no plasticity, and it matters only as far as the guest gathers there. r²SCAN relaxed 3 of the potential's forms on the faces. The two materials stay joined at the cell's second interface.", "lab_check": "This sort missed its lab check, of the sign of a guest's effect on adhesion. With the guest in the lowest form that counted on either face, r²SCAN (in some cases r²SCAN+rVV10) had the right sign in 12 of 13 cases where it lowers a measured adhesion, and in 6 of 11 where it raises one (3 of 11 before we found values on oxides' faces unsound, and stopped counting them). With the guest kept on the wire's face those were 9 of 13 and 9 of 11. Most of the measurements are loose, and a bare face can be far more reactive than a real one.", "doubts": ["Some of these results are doubtful; see the notes after them."], "with_the_guest_on_the_face_of_the_wire": {"form": "added, 1.1 Å beyond the outermost plane of the face of Ir", "r²SCAN": {"guest_to_neighbours_A": {"Ir": [1.94, 1.94, 1.94]}, "largest_move_of_the_host_A": 0.11, "guest_Bader_charge_e": -0.8, "change_in_work_function_eV": 0.03, "segregation_energy_eV": -3.08}, "change_in_work_of_separation_eV_per_guest": {"r²SCAN": 0.01, "PBEsol": -0.17, "RPBE": -0.24}, "at_this_coverage": {"r²SCAN": {"J_m2": 0.0, "percent_of_the_clean_work": 0.0}}, "agreement": "In PBEsol and RPBE it lowers the work of this parting, which isn't the easiest. In r²SCAN the value is within 0.05 eV of zero. They span 0.25 eV, or 104% of the largest."}, "with_the_guest_on_the_face_of_the_other_material": {"form": "added, 0.9 Å beyond the outermost plane of the face of TaN", "r²SCAN": {"guest_to_neighbours_A": {"Ta": [1.95, 1.95, 2.18]}, "largest_move_of_the_host_A": 0.18, "guest_Bader_charge_e": -1.56, "change_in_work_function_eV": -0.08, "segregation_energy_eV": -5.88}, "change_in_work_of_separation_eV_per_guest": {"r²SCAN": -2.79, "PBEsol": -2.48, "RPBE": -2.79}, "at_this_coverage": {"r²SCAN": {"J_m2": -0.44, "percent_of_the_clean_work": -7.2}}, "agreement": "The methods agree on the sign. In r²SCAN, PBEsol and RPBE it lowers the work of separation of the interface. They span 0.31 eV, or 11% of the largest."}, "notes_on_the_results": {"doubts": ["In r²SCAN, on the faces, the cell without the guest is magnetic, which may be an artefact.", "The clean Ir parts more easily within itself, so this isn't where the joint would break, and its own atoms may also gain by staying on the other face."]}}, "structure": {"about": "The lowest form at the interface, relaxed in r²SCAN, in Å, from the guest outwards. The interface is normal to z.", "cell": [[10.875, 0.0, 0.0], [-5.437, 9.418, 0.0], [-5.437, 3.139, 24.319]], "atoms": "N 0.00 0.00 0.00; Ta 1.32 1.42 0.69; Ta -1.89 0.43 0.68; Ta 0.57 -1.85 0.69; Ir 1.39 0.74 -1.77; Ir -0.06 -1.58 -1.77; Ir -1.35 0.84 -1.77; N 1.71 -0.48 2.18; N -0.44 1.72 2.18; N -1.28 -1.24 2.18; Ir 0.09 3.10 -1.56; Ir 2.64 -1.63 -1.56; Ir -2.74 -1.47 -1.56; Ta 3.36 -0.89 0.73; Ta -2.46 -2.47 0.73; Ta -0.92 3.36 0.73; Ta 1.24 1.21 3.58; Ta 0.42 -1.69 3.58; Ta -1.68 0.47 3.58; N 2.52 2.46 2.22; N 0.87 -3.41 2.22; N -3.39 0.95 2.22; Ir 1.36 -0.82 -3.91; Ir 0.03 1.59 -3.91; Ir -1.40 -0.77 -3.91; Ir 2.75 2.99 -1.44; Ir 1.20 -3.88 -1.44; Ir -3.97 0.90 -1.44; Ir 4.15 0.72 -1.50; Ir -1.46 -3.96 -1.50; Ir -2.70 3.24 -1.50; Ta -3.83 2.61 0.77; Ta 2.59 -3.94 0.73; Ta 2.11 4.21 0.73; Ta -4.71 -0.28 0.73; Ir 2.74 1.53 -3.83; Ir -0.05 -3.15 -3.83; Ir -2.71 1.61 -3.83; Ta 3.34 -0.96 3.60; Ta -0.85 3.38 3.60; Ta -2.51 -2.42 3.60; N 3.77 -2.65 2.18; N 0.41 4.59 2.18; N -4.19 -1.94 2.18; N 4.60 0.27 2.22; N -2.54 3.85 2.22; N -2.07 -4.12 2.22; N 1.67 -0.48 5.02; N -0.43 1.68 5.02; N -1.25 -1.21 5.02; Ir 4.06 -0.82 -3.81; Ir -1.33 3.93 -3.81; Ir -2.75 -3.11 -3.81; Ir 1.38 3.94 -3.83; Ir 2.72 -3.17 -3.83; Ir -4.11 -0.77 -3.83; Ir 5.40 -1.59 -1.53; Ta 2.09 4.11 3.60; Ta 2.51 -3.87 3.60; Ta -4.61 -0.25 3.60; Ta -3.77 2.65 3.62; Ir 4.11 -3.94 -1.53; Ir 0.00 0.00 -6.09; N 2.49 2.42 5.03; N 0.84 -3.37 5.03; N -3.34 0.95 5.03; Ta 5.43 -3.14 0.71; Ir -5.44 3.14 -1.39; Ir 2.72 0.00 -6.05; Ir -1.37 2.36 -6.06; Ir -1.36 -2.36 -6.06; Ir 1.38 2.37 -6.06; Ir 1.35 -2.38 -6.06; Ir -2.75 0.02 -6.06; N -5.44 3.14 2.24; Ta 1.24 1.21 6.46; Ta 0.43 -1.69 6.46; Ta -1.68 0.47 6.46; Ir -5.43 1.57 -3.78; Ir -4.08 3.93 -3.78; N 3.76 -2.65 5.03; N 0.41 4.59 5.03; N -4.18 -1.94 5.03; N -2.51 3.86 5.04; Ta -6.71 2.01 0.77; Ta 5.43 -3.14 3.59; Ta 3.34 -0.95 6.46; Ta -0.85 3.38 6.46; Ta -2.50 -2.42 6.46; Ir 5.43 -3.14 -3.83; Ta -5.78 4.80 0.77; Ir 4.07 -2.36 -6.03; Ir 4.09 2.36 -6.02; Ir 0.00 -4.72 -6.02; Ir -4.09 2.36 -6.02; Ta -6.70 1.94 3.62; Ta -3.77 2.65 6.45; Ta 2.08 4.11 6.46; Ta 2.51 -3.86 6.46; Ta -4.60 -0.25 6.46; Ir 6.79 -3.89 -1.53; N -5.44 3.14 5.04; N -6.28 0.24 5.04; N 1.68 -0.44 7.89; N -0.46 1.68 7.89; N -1.23 -1.24 7.89; Ir 5.42 0.02 -6.03; Ir 2.71 -4.73 -6.03; Ta -5.85 4.83 3.62; Ir 1.36 0.80 -8.27; Ir 0.01 -1.58 -8.27; Ir -1.38 0.78 -8.27; N 2.50 2.45 7.85; N 0.87 -3.40 7.85; N -3.38 0.94 7.85; Ir -6.81 3.92 -3.78; Ir 2.72 -1.55 -8.25; Ir -0.02 3.13 -8.25; Ir -2.71 -1.59 -8.25; Ta 5.43 -3.14 6.47; N -2.54 3.85 7.85; N 3.77 -2.64 7.88; N 0.40 4.59 7.88; N -4.18 -1.95 7.88; Ir 2.72 3.14 -8.25; Ir 1.36 -3.93 -8.25; Ir -4.09 0.79 -8.25; Ir 4.08 0.81 -8.26; Ir -1.34 -3.94 -8.26; Ir -2.75 3.13 -8.26; Ir 6.79 -2.35 -6.03; Ir 5.44 -4.71 -6.03; Ta -6.70 1.94 6.45; Ta 1.22 1.35 9.34; Ta 0.55 -1.74 9.34; Ta -1.79 0.39 9.34; Ta 3.36 -0.85 9.33; Ta -0.95 3.34 9.33; Ta -2.42 -2.49 9.33; Ta -5.85 4.83 6.45; Ir 4.06 -3.93 -8.22; Ir 5.44 -1.56 -8.22; N -5.44 3.14 7.83; N -6.27 0.27 7.85; Ta -3.83 2.60 9.31; Ir -5.44 3.14 -8.29; Ta -4.67 -0.25 9.33; N -7.53 5.31 5.04; Ir -0.03 1.56 -10.48; Ir 1.36 -0.75 -10.48; Ir -1.34 -0.81 -10.48; Ir 2.69 1.59 -10.47; Ir 0.03 -3.12 -10.48; Ir -2.72 1.54 -10.48; Ir 8.17 -4.71 -6.03; Ta -2.89 5.50 9.33; Ir 2.73 -3.09 -10.44; Ir 4.09 -0.73 -10.44; Ta 5.43 -3.14 9.32; Ir 6.80 -3.93 -8.22; Ta -6.71 2.02 9.31; Ir 1.37 0.67 11.74; Ir -0.11 -1.53 11.74; Ir -1.27 0.85 11.74; Ir 1.35 -5.47 -10.49; Ir 5.46 1.57 -10.49; Ta -5.78 4.80 9.31; Ir 2.66 -1.67 11.61; Ir 0.11 3.14 11.61; Ir -2.78 -1.47 11.61; N -7.51 5.29 7.85; Ir 5.43 -3.14 -10.37; Ir -3.94 0.89 11.53; Ir -2.68 3.26 11.55; Ir 4.02 -5.51 -10.44; Ir 6.83 -0.83 -10.44; Ir -1.32 5.50 11.55; Ir -5.45 -1.62 11.55; Ir -5.44 3.14 11.47; Ir -6.71 0.68 11.55; Ta -8.76 4.17 9.33; Ir -4.24 5.56 11.53; Ir 6.74 -5.51 -10.44; Ir 8.19 -3.18 -10.44; Ir -8.13 2.96 11.53; Ir -6.93 5.47 11.55; Ir 9.50 -5.51 -10.49; Ir -9.55 5.53 11.55"}, "run_times": ["relaxations with the learned potential PET-MAD, which propose the guest's sites, 3 runs (108 to 187 atoms): 73 to 545 s each on 16 vCPUs (AMD EPYC).", "r²SCAN relaxation, 3 runs (108 to 109 atoms): 135 to 290 s each on 8 vCPUs (AMD EPYC).", "r²SCAN single point, with a search for lower electronic states, in the DFT code (108 atoms): 302 s on 16 vCPUs (AMD EPYC).", "r²SCAN single point, with a search for lower electronic states, in the DFT code, 11 runs (109 to 188 atoms): 39 to 355 s each on one H200.", "r²SCAN single point, with a search for lower electronic states, in the DFT code (108 atoms): 45 s on one H100.", "PBEsol stresses of the perfect crystal, for its lattice, in the DFT code (1 atoms): 5 s on 16 vCPUs (AMD EPYC).", "PBEsol single point, with a search for lower electronic states, in the DFT code (109 atoms): 26 s on one H100.", "PBEsol single point, with a search for lower electronic states, in the DFT code, 5 runs (108 to 188 atoms): 21 to 60 s each on one H200.", "RPBE stresses of the perfect crystal, for its lattice, in the DFT code (1 atoms): 5 s on 16 vCPUs (AMD EPYC).", "RPBE single point, with a search for lower electronic states, in the DFT code, 6 runs (108 to 188 atoms): 22 to 76 s each on one H200.", "r²SCAN relaxation, 8 runs (187 to 188 atoms): 408 to 940 s each on 16 vCPUs (AMD EPYC, Intel Xeon).", "r²SCAN relaxation, 6 runs (187 to 188 atoms): 17 to 110 s each on one H200.", "r²SCAN single point, with a search for lower electronic states, in the DFT code (187 atoms): 1,683 s on 32 vCPUs (AMD EPYC).", "PBEsol single point, with a search for lower electronic states, in the DFT code (188 atoms): 884 s on 16 vCPUs (AMD EPYC).", "RPBE single point, with a search for lower electronic states, in the DFT code (188 atoms): 1,882 s on 16 vCPUs (AMD EPYC)."]}